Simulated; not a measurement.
{"series": "On the (110) face of a rutile difluoride, B(CH₃)₃ hands one CH₃ to a metal atom, and leaves with one of the surface's halogen atoms", "what_changes": "the compound", "about": "These values are gathered from the members' own records, and the series may have further members that aren't given here. A pair of members is compared in the methods that have both. The methods disagree on it if two put it in opposite orders, each by more than any stated margin, and it's otherwise too close to tell if one is within that margin. Signs are counted likewise. A percentage is null where the mean size is within the margin. Agreement between methods doesn't show that they're right.", "quantities": [{"quantity": "the barrier from the lowest earlier minimum on the surface to the saddle, in eV", "methods_and_checks": ["A model of a step in thermal atomic layer etching. Materials and reagents are varied systematically, so this pair needn't be a known or workable etch. A star marks what is bound to the surface. Each gas is the one written molecule, though some would condense or form dimers, as those of Al and Ga do strongly. Plane-wave PAW DFT on slabs in the DFT code, with no zero-point terms. A learned potential proposed the structures, r²SCAN+rVV10 converged them, and any other method is a single point on those. This sort missed our check against the temperatures at which chlorosilanes begin to exchange Cl for F on fluoride powders, which tests only an order. Over 14 cases, the path's highest point over the free reagent in r²SCAN+rVV10 put 16 of 22 like pairs (73%) in the measured order, where the mark was 75% and chance gives 50%. No other reagent or sort of surface was tested. Si(CH₃)₄, which doesn't react, lay above SiCl₄ on 5 of the 5 fluorides that have both values, where the mark was 5 of 6. No single step's measured barrier was found. RPBE has no dispersion term, so can put a state that dispersion binds, as it does a large adsorbed molecule, far too high. The methods' agreement is therefore also counted without it. A search with twice the effort and another seed led DFT to a highest saddle or a product over 0.1 eV lower in 8 of 28 repeated cases (by up to 1.19 eV), and to another sort of outcome in 3. On bare oxides alone, it found a lower one in 4 of 7. "], "members": [{"member": "MgF₂", "note": "F* + B(CH₃)₃ → CH₃* + BF(CH₃)₂. B goes to a bridging F that isn't bonded to that Mg atom. In r²SCAN+rVV10 this path's own products lie 1.0 eV above the saddle. Its own record lists a doubt.", "r²SCAN+rVV10": 2.21, "HSE06-D3(BJ)": 2.27, "rev-vdW-DF2": 2.11, "RPBE": 2.19, "ωB97M-V": 2.25}, {"member": "ZnF₂", "note": "F* + B(CH₃)₃ → CH₃* + BF(CH₃)₂. B goes to a bridging F that isn't bonded to that Zn atom. In r²SCAN+rVV10 this path's own products lie 0.4 eV above the saddle.", "r²SCAN+rVV10": 1.06, "HSE06-D3(BJ)": 1.03, "rev-vdW-DF2": 0.91, "RPBE": 0.89, "ωB97M-V": 1.1}], "agreement": {"margin": 0.03, "all methods but RPBE": {"on_each_member's_sign": {"agree": 2, "disagree": 0}, "on_each_pair's_order": {"agree": 1, "disagree": 0}}, "all methods": {"on_each_member's_sign": {"agree": 2, "disagree": 0}, "on_each_pair's_order": {"agree": 1, "disagree": 0}}, "HSE06-D3(BJ) against r²SCAN+rVV10": {"on_each_member's_sign": {"agree": 2, "disagree": 0}, "on_each_pair's_order": {"agree": 1, "disagree": 0}, "mean_difference": 0.015, "mean_absolute_difference_as_percent_of_the_mean_size": 2.8, "mean_absolute_difference_in_changes_between_members_as_percent_of_their_mean_size": 7.8}, "rev-vdW-DF2 against r²SCAN+rVV10": {"on_each_member's_sign": {"agree": 2, "disagree": 0}, "on_each_pair's_order": {"agree": 1, "disagree": 0}, "mean_difference": -0.125, "mean_absolute_difference_as_percent_of_the_mean_size": 7.6, "mean_absolute_difference_in_changes_between_members_as_percent_of_their_mean_size": 4.3}, "ωB97M-V against r²SCAN+rVV10": {"on_each_member's_sign": {"agree": 2, "disagree": 0}, "on_each_pair's_order": {"agree": 1, "disagree": 0}, "mean_difference": 0.04, "mean_absolute_difference_as_percent_of_the_mean_size": 2.4, "mean_absolute_difference_in_changes_between_members_as_percent_of_their_mean_size": 0.0}, "RPBE against r²SCAN+rVV10": {"on_each_member's_sign": {"agree": 2, "disagree": 0}, "on_each_pair's_order": {"agree": 1, "disagree": 0}, "mean_difference": -0.095, "mean_absolute_difference_as_percent_of_the_mean_size": 5.8, "mean_absolute_difference_in_changes_between_members_as_percent_of_their_mean_size": 13.0}}}, {"quantity": "the saddle's energy from the gas, in eV", "methods_and_checks": ["A model of a step in thermal atomic layer etching. Materials and reagents are varied systematically, so this pair needn't be a known or workable etch. A star marks what is bound to the surface. Each gas is the one written molecule, though some would condense or form dimers, as those of Al and Ga do strongly. Plane-wave PAW DFT on slabs in the DFT code, with no zero-point terms. A learned potential proposed the structures, r²SCAN+rVV10 converged them, and any other method is a single point on those. This sort missed our check against the temperatures at which chlorosilanes begin to exchange Cl for F on fluoride powders, which tests only an order. Over 14 cases, the path's highest point over the free reagent in r²SCAN+rVV10 put 16 of 22 like pairs (73%) in the measured order, where the mark was 75% and chance gives 50%. No other reagent or sort of surface was tested. Si(CH₃)₄, which doesn't react, lay above SiCl₄ on 5 of the 5 fluorides that have both values, where the mark was 5 of 6. No single step's measured barrier was found. RPBE has no dispersion term, so can put a state that dispersion binds, as it does a large adsorbed molecule, far too high. The methods' agreement is therefore also counted without it. A search with twice the effort and another seed led DFT to a highest saddle or a product over 0.1 eV lower in 8 of 28 repeated cases (by up to 1.19 eV), and to another sort of outcome in 3. On bare oxides alone, it found a lower one in 4 of 7. "], "members": [{"member": "MgF₂", "note": "F* + B(CH₃)₃ → CH₃* + BF(CH₃)₂. B goes to a bridging F that isn't bonded to that Mg atom. In r²SCAN+rVV10 this path's own products lie 1.0 eV above the saddle. Its own record lists a doubt.", "r²SCAN+rVV10": 1.39, "HSE06-D3(BJ)": 1.47, "rev-vdW-DF2": 1.49, "RPBE": 2.41, "ωB97M-V": 1.45}, {"member": "ZnF₂", "note": "F* + B(CH₃)₃ → CH₃* + BF(CH₃)₂. B goes to a bridging F that isn't bonded to that Zn atom. In r²SCAN+rVV10 this path's own products lie 0.4 eV above the saddle.", "r²SCAN+rVV10": 0.19, "HSE06-D3(BJ)": 0.33, "rev-vdW-DF2": 0.31, "RPBE": 1.33, "ωB97M-V": 0.3}], "agreement": {"margin": 0.03, "all methods but RPBE": {"on_each_member's_sign": {"agree": 2, "disagree": 0}, "on_each_pair's_order": {"agree": 1, "disagree": 0}}, "all methods": {"on_each_member's_sign": {"agree": 2, "disagree": 0}, "on_each_pair's_order": {"agree": 1, "disagree": 0}}, "HSE06-D3(BJ) against r²SCAN+rVV10": {"on_each_member's_sign": {"agree": 2, "disagree": 0}, "on_each_pair's_order": {"agree": 1, "disagree": 0}, "mean_difference": 0.11, "mean_absolute_difference_as_percent_of_the_mean_size": 13.9, "mean_absolute_difference_in_changes_between_members_as_percent_of_their_mean_size": 5.0}, "rev-vdW-DF2 against r²SCAN+rVV10": {"on_each_member's_sign": {"agree": 2, "disagree": 0}, "on_each_pair's_order": {"agree": 1, "disagree": 0}, "mean_difference": 0.11, "mean_absolute_difference_as_percent_of_the_mean_size": 13.9, "mean_absolute_difference_in_changes_between_members_as_percent_of_their_mean_size": 1.7}, "ωB97M-V against r²SCAN+rVV10": {"on_each_member's_sign": {"agree": 2, "disagree": 0}, "on_each_pair's_order": {"agree": 1, "disagree": 0}, "mean_difference": 0.085, "mean_absolute_difference_as_percent_of_the_mean_size": 10.8, "mean_absolute_difference_in_changes_between_members_as_percent_of_their_mean_size": 4.2}, "RPBE against r²SCAN+rVV10": {"on_each_member's_sign": {"agree": 2, "disagree": 0}, "on_each_pair's_order": {"agree": 1, "disagree": 0}, "mean_difference": 1.08, "mean_absolute_difference_as_percent_of_the_mean_size": 136.7, "mean_absolute_difference_in_changes_between_members_as_percent_of_their_mean_size": 10.0}}}, {"quantity": "the adsorption energy, in eV", "methods_and_checks": ["A model of a step in thermal atomic layer etching. Materials and reagents are varied systematically, so this pair needn't be a known or workable etch. A star marks what is bound to the surface. Each gas is the one written molecule, though some would condense or form dimers, as those of Al and Ga do strongly. Plane-wave PAW DFT on slabs in the DFT code, with no zero-point terms. A learned potential proposed the structures, r²SCAN+rVV10 converged them, and any other method is a single point on those. This sort missed our check against the temperatures at which chlorosilanes begin to exchange Cl for F on fluoride powders, which tests only an order. Over 14 cases, the path's highest point over the free reagent in r²SCAN+rVV10 put 16 of 22 like pairs (73%) in the measured order, where the mark was 75% and chance gives 50%. No other reagent or sort of surface was tested. Si(CH₃)₄, which doesn't react, lay above SiCl₄ on 5 of the 5 fluorides that have both values, where the mark was 5 of 6. No single step's measured barrier was found. RPBE has no dispersion term, so can put a state that dispersion binds, as it does a large adsorbed molecule, far too high. The methods' agreement is therefore also counted without it. A search with twice the effort and another seed led DFT to a highest saddle or a product over 0.1 eV lower in 8 of 28 repeated cases (by up to 1.19 eV), and to another sort of outcome in 3. On bare oxides alone, it found a lower one in 4 of 7. "], "members": [{"member": "MgF₂", "note": "F* + B(CH₃)₃ → CH₃* + BF(CH₃)₂. Its own record lists a doubt.", "r²SCAN+rVV10": -0.83, "HSE06-D3(BJ)": -0.8, "rev-vdW-DF2": -0.62, "RPBE": 0.23, "ωB97M-V": -0.8}, {"member": "ZnF₂", "note": "F* + B(CH₃)₃ → CH₃* + BF(CH₃)₂.", "r²SCAN+rVV10": -0.87, "HSE06-D3(BJ)": -0.7, "rev-vdW-DF2": -0.59, "RPBE": 0.44, "ωB97M-V": -0.79}], "agreement": {"margin": 0.03, "all methods but RPBE": {"on_each_member's_sign": {"agree": 2, "disagree": 0}, "on_each_pair's_order": {"agree": 0, "disagree": 1}}, "all methods": {"on_each_member's_sign": {"agree": 0, "disagree": 2}, "on_each_pair's_order": {"agree": 0, "disagree": 1}}, "HSE06-D3(BJ) against r²SCAN+rVV10": {"on_each_member's_sign": {"agree": 2, "disagree": 0}, "on_each_pair's_order": {"agree": 0, "disagree": 1}, "mean_difference": 0.1, "mean_absolute_difference_as_percent_of_the_mean_size": 11.8, "mean_absolute_difference_in_changes_between_members_as_percent_of_their_mean_size": 350.0}, "rev-vdW-DF2 against r²SCAN+rVV10": {"on_each_member's_sign": {"agree": 2, "disagree": 0}, "on_each_pair's_order": {"agree": 0, "disagree": 0, "too_close_to_tell": 1}, "mean_difference": 0.245, "mean_absolute_difference_as_percent_of_the_mean_size": 28.8, "mean_absolute_difference_in_changes_between_members_as_percent_of_their_mean_size": 175.0}, "ωB97M-V against r²SCAN+rVV10": {"on_each_member's_sign": {"agree": 2, "disagree": 0}, "on_each_pair's_order": {"agree": 0, "disagree": 0, "too_close_to_tell": 1}, "mean_difference": 0.055, "mean_absolute_difference_as_percent_of_the_mean_size": 6.5, "mean_absolute_difference_in_changes_between_members_as_percent_of_their_mean_size": 125.0}, "RPBE against r²SCAN+rVV10": {"on_each_member's_sign": {"agree": 0, "disagree": 2}, "on_each_pair's_order": {"agree": 0, "disagree": 1}, "mean_difference": 1.19, "mean_absolute_difference_as_percent_of_the_mean_size": 139.4, "mean_absolute_difference_in_changes_between_members_as_percent_of_their_mean_size": 625.0}}}, {"quantity": "the reaction energy, in eV", "methods_and_checks": ["A model of a step in thermal atomic layer etching. Materials and reagents are varied systematically, so this pair needn't be a known or workable etch. A star marks what is bound to the surface. Each gas is the one written molecule, though some would condense or form dimers, as those of Al and Ga do strongly. Plane-wave PAW DFT on slabs in the DFT code, with no zero-point terms. A learned potential proposed the structures, r²SCAN+rVV10 converged them, and any other method is a single point on those. This sort missed our check against the temperatures at which chlorosilanes begin to exchange Cl for F on fluoride powders, which tests only an order. Over 14 cases, the path's highest point over the free reagent in r²SCAN+rVV10 put 16 of 22 like pairs (73%) in the measured order, where the mark was 75% and chance gives 50%. No other reagent or sort of surface was tested. Si(CH₃)₄, which doesn't react, lay above SiCl₄ on 5 of the 5 fluorides that have both values, where the mark was 5 of 6. No single step's measured barrier was found. RPBE has no dispersion term, so can put a state that dispersion binds, as it does a large adsorbed molecule, far too high. The methods' agreement is therefore also counted without it. A search with twice the effort and another seed led DFT to a highest saddle or a product over 0.1 eV lower in 8 of 28 repeated cases (by up to 1.19 eV), and to another sort of outcome in 3. On bare oxides alone, it found a lower one in 4 of 7. "], "members": [{"member": "MgF₂", "note": "F* + B(CH₃)₃ → CH₃* + BF(CH₃)₂. The surface after is in the lowest form that was found with the ligand on that atom, and not the path's own. In the search for that form, DFT met a form 0.51 eV lower in which a ligand was no longer bonded to the reacting atom. Its own record lists a doubt. ", "r²SCAN+rVV10": 1.93, "rev-vdW-DF2": 1.89, "RPBE": 2.0, "HSE06-D3(BJ)": 1.86, "ωB97M-V": 1.89}, {"member": "ZnF₂", "note": "F* + B(CH₃)₃ → CH₃* + BF(CH₃)₂. The surface after is in the lowest form that was found with the ligand on that atom, and not the path's own. In that form the metal atom has moved by 1.6 Å, and the value includes that.", "r²SCAN+rVV10": 0.55, "rev-vdW-DF2": 0.16, "RPBE": -0.16, "HSE06-D3(BJ)": 0.37, "ωB97M-V": 0.5}], "agreement": {"margin": 0.03, "all methods but RPBE": {"on_each_member's_sign": {"agree": 2, "disagree": 0}, "on_each_pair's_order": {"agree": 1, "disagree": 0}}, "all methods": {"on_each_member's_sign": {"agree": 1, "disagree": 1}, "on_each_pair's_order": {"agree": 1, "disagree": 0}}, "rev-vdW-DF2 against r²SCAN+rVV10": {"on_each_member's_sign": {"agree": 2, "disagree": 0}, "on_each_pair's_order": {"agree": 1, "disagree": 0}, "mean_difference": -0.215, "mean_absolute_difference_as_percent_of_the_mean_size": 17.3, "mean_absolute_difference_in_changes_between_members_as_percent_of_their_mean_size": 25.4}, "HSE06-D3(BJ) against r²SCAN+rVV10": {"on_each_member's_sign": {"agree": 2, "disagree": 0}, "on_each_pair's_order": {"agree": 1, "disagree": 0}, "mean_difference": -0.125, "mean_absolute_difference_as_percent_of_the_mean_size": 10.1, "mean_absolute_difference_in_changes_between_members_as_percent_of_their_mean_size": 8.0}, "ωB97M-V against r²SCAN+rVV10": {"on_each_member's_sign": {"agree": 2, "disagree": 0}, "on_each_pair's_order": {"agree": 1, "disagree": 0}, "mean_difference": -0.045, "mean_absolute_difference_as_percent_of_the_mean_size": 3.6, "mean_absolute_difference_in_changes_between_members_as_percent_of_their_mean_size": 0.7}, "RPBE against r²SCAN+rVV10": {"on_each_member's_sign": {"agree": 1, "disagree": 1}, "on_each_pair's_order": {"agree": 1, "disagree": 0}, "mean_difference": -0.32, "mean_absolute_difference_as_percent_of_the_mean_size": 31.5, "mean_absolute_difference_in_changes_between_members_as_percent_of_their_mean_size": 56.5}}}]}